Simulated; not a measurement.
{"formula": "FeAl", "space_group": "P4/mmm", "property": "relaxed structure and ground state", "method": {"name": "PBE0", "program": "dft", "in_general": "The crystal is relaxed with density functional theory in a plane-wave PAW code, using PBE0, a hybrid functional with a quarter of exact exchange, with spin. DFT starts from a learned potential's guess (PET-MAD or PET-OMat) where that lies near the starting structure, and from the starting structure too where the guess goes far. A few collinear magnetic orders are tried wherever a moment survives, and the relaxation keeps the starting symmetry unless such an order lowers it. All this is at 0 K, for perfectly ordered crystals, without zero-point energy, spin–orbit coupling, a Hubbard U or long-range dispersion forces. Here r²SCAN relaxes each crystal first and searches its magnetic orders. PBE0 then relaxes it again on a coarser k-mesh, and its energy is corrected to the usual mesh by the change that r²SCAN shows between the two. In HSE06, where we tested it, that leaves an error of about 2 meV per atom in an insulator, and up to 20 in a metal. Where both functionals give a crystal no moments and a gap of over 0.15 eV, and r²SCAN shows that the coarser mesh displaces its structure, that is corrected in the same way.", "caveats": ["In a magnetic alloy or element, PBE0 has several states of the d orbitals, and one of lower symmetry may lie below this one. In our tests in HSE06 one did in four of eight such metals, by 0.04 to 0.21 eV per atom."]}, "notes": ["PBE0 began from r²SCAN's result, and ran on a coarser k-mesh. Its energy is corrected to the usual mesh by the change that r²SCAN shows between the two, which in a metal leaves it uncertain by 5 to 20 meV per atom."], "structure": {"cell": {"a": 3.149, "c": 2.713}, "sites": [["Fe", "1a", 0, 0, 0], ["Al", "1d", 0.5, 0.5, 0.5]], "relaxed_in": "PBE0", "starting_structure": "a measured one from the Crystallography Open Database", "before_relaxation": {"space_group": "Pm-3m", "cell": {"a": 2.91}, "sites": [["Fe", "1a", 0, 0, 0], ["Al", "1b", 0.5, 0.5, 0.5]]}}, "values": {"volume_Å3_per_atom": 13.45, "density_g_per_cm3": 5.11, "formation_energy_eV_per_atom": -0.19, "band_gap_eV": 0.0, "magnetic_order": "antiferromagnetic", "net_spin_moment_μB_per_formula_unit": 0.0, "largest_atomic_spin_moment_μB": 2.81}, "measured": ["Measured at an unlisted temperature, in space group Pm-3m: a = 2.910 Å (Makhlouf et al., Journal of Magnetism and Magnetic Materials 135, 257, 1994; COD 1541193). The relaxed volume is 9.2% larger. The relaxed crystal is less symmetric than the measured one: its cell's shape differs by strains of up to 9.9%."], "notes_on_the_results": {"notes": ["Relaxed FeAl: space group P4/mmm, 2 atoms in the primitive cell, 13.45 Å³ per atom, 5.11 g/cm³", "The crystal began in space group Pm-3m with 2 atoms in the primitive cell, and lost some of that symmetry.", "Neighbours: Fe has 8 Al at 2.61 Å and 2 Fe at 2.71 Å. Al has 8 Fe at 2.61 Å and 2 Al at 2.71 Å.", "Formation energy: −0.190 eV per atom, from ferromagnetic bcc Fe (space group Im-3m) and fcc Al (space group Fm-3m).", "Magnetism: antiferromagnetic, with no net moment. Spins are parallel out to 2.71 Å, and opposed in all of the Fe–Fe pairs at 3.15 Å and in all at 4.16 Å. The spins form alternating (110) layers, 2.2 Å apart. The moments within atomic spheres, whose radii are about 0.4 of each atom's shortest bond and so grow with it, are Fe ±2.80 μB. This order is the lowest that a search in r²SCAN found from 14 collinear starts. In r²SCAN itself, the best order with opposed spins lies 179 meV per Fe below parallel spins.", "A second start, with a U on the open shells, didn't converge in at least one of the states that were compared. So a lower state may have been missed, which can lie 0.2 eV per atom below this one. In a magnetic alloy or element, PBE0 has several states of the d orbitals, and one of lower symmetry may lie below this one. In our tests in HSE06 one did in four of eight such metals, by 0.04 to 0.21 eV per atom.", "r²SCAN had relaxed the crystal to 12.63 Å³ per atom.", "Band gap (PBE0): none, so it is a metal."]}, "run_times": {"this_calculation": ["r²SCAN single point, 23 runs: from 2 s (2 atoms, 2,916 k-points, light settings) to 49 s (8 atoms, 864 k-points, spin-polarised, light settings) on 4 vCPUs, summing to 2.9 min.", "r²SCAN relaxation, 5 runs (spin-polarised): from 33 s (2 atoms, 4,000 k-points, 4 steps) to 46 s (2 atoms, 9,826 k-points, 2 steps) on 4 vCPUs, summing to 3.1 min.", "r²SCAN relaxation (4 atoms, 4,056 k-points, spin-polarised, 6 steps): 38 s on 16 vCPUs (AMD EPYC).", "PBE0 single point, 5 runs (spin-polarised): from 41 s (2 atoms, 2,048 k-points) to 3.6 min (4 atoms, 1,024 k-points) on 16 vCPUs (AMD EPYC), summing to 10 min.", "PBE0 single point, with its SCF unconverged, 2 runs (2 atoms, 2,048 k-points, spin-polarised): 5 to 11 s each on 16 vCPUs (AMD EPYC).", "PBE0 relaxation, 2 runs (spin-polarised): 4.0 min (2 atoms, 2,048 k-points, 6 steps) and 7.4 min (4 atoms, 1,024 k-points, 5 steps) on 16 vCPUs (AMD EPYC).", "Together these used 6.4 vCPU-hours."]}}